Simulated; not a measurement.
{"step": "Rh(EtCp)(chd)* + H* → Rh(chd)* + EtCpH*", "covered_by": "H*, 16 in the cell, or 10.2 a nm²", "abbreviations": {"EtCpH": "1-ethylcyclopentadiene, C7H10", "EtCp": "ethylcyclopentadienyl, C7H9", "chd": "1,3-cyclohexadiene, C6H8"}, "face": "Rh(111)", "about": "Part of a network of reactions for the thermal atomic layer deposition of Rh on itself. The slab was cut from the crystal at rev-vdW-DF2's lattice (a = 3.811 Å), and is 6.6 Å thick, with its lowest 50% of atoms held. In rev-vdW-DF2's tests of this slab with Cl, CO and an adatom, a finer k-mesh than the energies' moved an energy of adsorption by up to 0.01 eV (0.6%), a wider cell (where the site was the same) by 0.04 eV (2.1%), and more held layers by 0.06 eV (3.0%), where the percentages are of those energies' mean size. The clean slab has no moment in rev-vdW-DF2, but r²SCAN+rVV10 has a magnetic state that is 3 meV an atom lower, which isn't used.", "method": "Plane-wave PAW DFT in our DFT code. rev-vdW-DF2 made the structures and vibrations, from starts that learned potentials proposed, and r²SCAN+rVV10, optB88-vdW and RPBE are single points on those structures. optB88-vdW is close kin to rev-vdW-DF2, so their agreement shows little. RPBE has no dispersion, so it binds large fragments too weakly, to the slab and to each other. A star marks what is adsorbed. Energies are electronic, with no zero-point energy unless they say so. PET-MAD ran with D3 dispersion. The slab is Rh100, with its lowest 50 atoms held, in a cell of 1.57 nm² by 27.5 Å, with a dipole correction. Its k-mesh is 2×2 shifted for structures and 3×3 for energies, which are extrapolated from a Gaussian smearing of 0.2 eV. Each energy had a search for lower electronic states. rev-vdW-DF2's also tested for a magnet, and the other methods have spin only where it found one. In a bond or a structure the slab's atoms are marked (s) and the layer's (l), and z is from the slab's highest atom under the layer alone. Atoms count as bonded within 1.22 times the sum of their covalent radii plus 0.1 Å, and hollows of different stacking aren't told apart. Wavenumbers are with the slab held still, so by the reduced mass the stretch of a bond to one of its atoms is too low, by up to about half where that atom is much the lighter. The layer is held still too, so the stretch of a heavy atom's bond to one of its light atoms can be several times too low. The layer's copies are spectators, and whatever the equation names is added to them. Every structure has that same count, which stay whole on the slab but are arranged anew, and its energy is taken against the layer alone, as its own search arranged it, which needn't be the lowest way. What is added can squeeze the spectators into the rest of a small cell, which can cost more than on a wide face at this coverage. Only a metal atom that is added, bare or in a complex, may bond to spectators, and not if one of its ligands is their like. Any other bond to one counts as another species, and so as another step. Whether such a layer would form, or last at a process's temperature, isn't tested here. Each reactant and product is at its lowest found, in a cell of its own with the whole layer. But Rh(EtCp)(chd)* was sought by landing the free molecule, so a lower form may lie behind a barrier. A path may pass through such a form, and the values still count from the given one.", "the_layer_alone_in_rev-vdW-DF2": {"copies_by_their_bonds": {"H to 3 Rh": 16}}, "search": "The learned potential PET-MAD began 64 scans, and refined the lowest. DFT tried 4 of its lowest paths, and a lower one may exist. Moves between sites, of the spectators too, are taken to be faster than the step.", "known_errors": ["Against 15 barriers of small molecules on Ru, Rh, Ir and NiAl, derived from measurements (three are those of functionals that match molecular beams, one of them RPBE), the mean absolute error was 0.41 eV (46% of the mean size) in rev-vdW-DF2, 0.50 (55%) in r²SCAN+rVV10, 0.35 (39%) in optB88-vdW and 0.16 (18%) in RPBE. On average rev-vdW-DF2 put the 7 from the gas 0.56 eV (77%) too low, the 5 splittings on the surface 0.29 eV (31%) too low and the 3 recombinations 0.28 eV (22%) too high. In rev-vdW-DF2, 29 differences between them of over 0.2 eV (0.87 on average) were 58% off, and 86% had the right sign. So rev-vdW-DF2 missed our pass mark (0.2 eV and 25%, with differences under 50% off and 85% right in sign). RPBE met it. Trends between faces are barely tested. No measured case had a halogen, a precursor or a large ligand, or was on Mo or a silicide.", "In all 26 whole reactions that were checked against tabulated enthalpies (of metal halides, carbonyls and RuO₄), all four methods put the way from the gaseous precursor to the film too far uphill, by a mean 1.6 to 1.9 eV a molecule (47% to 57% of the mean size). Their spread doesn't show this error, and how it's shared among the steps is unknown.", "That check is of clean faces. Among spectators only two values were checked, water's binding among O on Ru and CO's barrier to burning among O on Rh (with 0.44 of a layer, against the measured 0.5), and the mean absolute error was 0.18 eV (20% of the mean size) in rev-vdW-DF2, 0.33 (37%) in r²SCAN+rVV10, 0.18 (21%) in optB88-vdW and 0.27 (30%) in RPBE. These are too few for a pass.", "A lower arrangement may exist. A fragment that is no step's reactant has seldom had such a start.", "Of 161 random states and tops on covered faces, a search twice as long from another seed found one lower by over 0.1 eV for 29 (18%), by 1.12 eV at most, and only a higher one for 25. It found one for 1 of the 2 that had none.", "In 14 random cases with no spin in the narrower cells, VASP's r²SCAN+rVV10 gave the saddles' heights over their two ends within 0.008 eV of this program's on average (1.0% of their mean size), and 0.04 eV at worst."], "outcome": "On the lowest proposed path DFT couldn't converge this step's saddle, so the barrier is only an estimate, which may be too high or too low. The top is no stationary point: DFT relaxed it with its reacting coordinates held where PET-MAD's path was highest, and with springs on any other bond within the adsorbate that was about to part. Its distances from the slab were held too, as a first relaxation slid away from that point or was otherwise unsound. ", "in_rev-vdW-DF2": {"apart": {"Rh(EtCp)(chd)*": "C to 1 Rh (×2)", "H*": "H to 3 Rh"}, "at_the_top": {"bonds_to_the_slab_Å": {"C10–Rh(s)": [2.15], "C12–Rh(s)": [2.18], "C14–Rh(s)": [2.27], "H32–Rh(s)": [1.75, 1.83, 1.89]}, "own_bonds_Å": {"C2–C6": 1.52, "C6–C9": 1.5, "C9–C10": 1.48, "C10–C12": 1.48, "Rh1–C14": 2.35, "C12–C14": 1.45, "Rh1–C16": 2.31, "C9–C16": 1.43, "C14–C16": 1.46, "Rh1–C18": 2.14, "Rh1–C20": 2.09, "C18–C20": 1.43, "Rh1–C22": 2.09, "C20–C22": 1.44, "C22–C24": 1.51, "C24–C27": 1.54, "Rh1–C30": 2.17, "C18–C30": 1.43, "C27–C30": 1.51}, "bader_charge_e": 0.07, "bader_charges_e": {"Rh1": 0.4, "C2": 0.02, "C6": 0.05, "C9": -0.09, "C10": -0.09, "C12": -0.11, "C14": -0.17, "C16": -0.14, "C18": -0.08, "C20": -0.08, "C22": -0.04, "C24": 0.05, "C27": 0.06, "C30": -0.07}, "work_function_eV": {"the_layer_alone": 5.46, "with_it": 3.73}, "wavenumbers_cm-1": "11i 28 38 50 54 60 82 90 112 131 144 149 186 210 234 281 295 324 341 403 410 425 468 505 540 551 569 595 597 732 755 769 782 793 796 804 813 823 834 841 866 888 890 916 947 961 973 978 994 996 1026 1033 1044 1049 1094 1123 1127 1163 1187 1217 1218 1240 1253 1288 1300 1308 1318 1326 1343 1356 1374 1380 1396 1409 1411 1433 1436 1439 1444 2735 2904 2907 2915 2917 2964 2972 2980 3012 3016 3026 3037 3041 3078 3080 3089 3116", "to_the_nearest_spectators_Å": ["H17–H(l) 2.32", "H15–H(l) 2.35", "H8–H(l) 2.43"]}}, "notes": ["Some of the clean face's values are from a cell of another width.", "The clean face's top is no saddle."], "run_times": ["a search for a fragment's layers with the learned potential PET-MAD (137 atoms): 1,607 s on 16 vCPUs (AMD EPYC).", "anneals by molecular dynamics, and relaxations with a learned potential, and not DFT (116 atoms): 69 s on one shared H100.", "relaxations with a learned potential, and not DFT (116 atoms): 1 s on one shared H100.", "rev-vdW-DF2 relaxation of a slab in our DFT code, 4 runs (116 atoms): 57 to 90 s each on 16 vCPUs (AMD EPYC).", "rev-vdW-DF2 single point on a slab in our DFT code, with a search for lower electronic states, 4 runs (116 to 148 atoms): 74 to 2,849 s each on 16 vCPUs (AMD EPYC, Intel Xeon).", "a search for a fragment's poses with the learned potential PET-MAD (131 atoms): 1,600 s on 16 vCPUs (AMD EPYC).", "a search for a step's saddles with the learned potential PET-MAD, 2 runs (132 to 148 atoms): 6,848 to 8,808 s each on 16 vCPUs (AMD EPYC, Intel Xeon).", "a search for a fragment's poses among spectators with the learned potential PET-MAD (147 atoms): 482 s on 16 vCPUs (AMD EPYC).", "rev-vdW-DF2 search for a saddle and its ends in our DFT code, with the learned potential PET-MAD choosing the steps (148 atoms): 7,996 s on 16 vCPUs (AMD EPYC).", "r²SCAN+rVV10 single point on a slab in our DFT code, with a search for lower electronic states, 2 runs (116 to 148 atoms): 482 to 533 s each on 16 vCPUs (AMD EPYC).", "optB88-vdW single point on a slab in our DFT code, with a search for lower electronic states, 2 runs (116 to 148 atoms): 119 to 334 s each on 16 vCPUs (AMD EPYC, Intel Xeon).", "RPBE single point on a slab in our DFT code, with a search for lower electronic states, 2 runs (116 to 148 atoms): 121 to 165 s each on 16 vCPUs (AMD EPYC, Intel Xeon).", "rev-vdW-DF2 relaxation of a held top in our DFT code, with the learned potential PET-MAD choosing the steps (148 atoms): 328 s on 16 vCPUs (Intel Xeon).", "rev-vdW-DF2 force constants of an adsorbate by finite differences in our DFT code, 6 runs (148 atoms): 1,109 to 4,005 s each on 16 vCPUs (AMD EPYC, Intel Xeon)."]}